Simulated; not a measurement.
{"material": "amorphous Hf₇₁Y₁₉Si₁₀ oxide", "family": "amorphous high-κ oxides", "design": {"base": "Hf", "second": "Y", "second_percent": 19, "third": "Si", "third_percent": 10, "fourth": null, "fourth_percent": 0, "nitrogen": 0}, "nominal_atomic_percent": {"Hf": 24.44, "O": 65.58, "Si": 3.44, "Y": 6.54}, "method": "One cell of this glass, which learned potentials quenched from the melt and DFT then relaxed. One cell's values scatter about the glass's. Springs kept the hot anions from pairing. So fast a quench leaves more disorder than a real glass has, and the composition may really crystallise or unmix. VASP then calculated the cells in r²SCAN+rVV10 at one k-point, without spin. A cell counts as relaxed if no force is over 0.15 eV/Å. A learned potential proposes how the ions follow a strain or a field, and directions in which it slides are pinned. That can leave one cell's modulus a fifth too high. The moduli are Voigt's averages, an upper bound. Neighbours are counted within 1.32 times the cation's usual distance to its three nearest anions, and their means are over the cations. The mean bond length averages each kind of bond's median. The formation energy is from the elements' crystals and molecules, whose runs had their own cutoff and k-meshes, with no correction. The electrons' responses are plain r²SCAN's. The spectrum is of independent electrons on a finer mesh, with the empty bands raised by HSE06's shift. Tauc's line is fitted where α is 30,000 to 200,000 per cm, and no gap is given where it ends well below the cells' lowest transitions. The index is at 633 nm, from ε∞ in a finite field, with that spectrum's dispersion.", "check_against_measurements": {"summary": "Against measurements on dense films and bulk glasses of oxides and oxynitrides, this method's mean error, and its root-mean-square error in a change, were: density 1% low and 5% (45 cases); Young's modulus 18% low and 21% (29 cases); index 1% high and 3% (34 cases); dielectric constant κ 3% low and 37% (76 cases); Tauc gap 13% low and 23% (31 cases, and 1 with no value). Over amorphous materials of all sorts, they were 1% high and 2% for 50 bond lengths, and 1% high and 13% for 53 coordination numbers. No formation energy or thermal conductivity was compared.", "properties": {"density": {"bar": "met", "least_change_taken_as_resolved": "12%"}, "Young's modulus": {"bar": "missed, with an error in a change of 21% (23% among films), against a bar of 11% and 64% for predicting no change", "least_change_taken_as_resolved": "26%"}, "refractive index": {"bar": "missed, with an error in a change of 4.1% among films, against a bar of 3.5% and 19% for predicting no change", "least_change_taken_as_resolved": "7%"}, "dielectric constant κ": {"bar": "missed, with an error in a change of 37% (45% among films), against a bar of 15% and 90% for predicting no change", "least_change_taken_as_resolved": "57%"}, "Tauc gap": {"bar": "missed, with an error in a change of 23%, against a bar of 9% and 39% for predicting no change", "least_change_taken_as_resolved": "26%"}, "mean bond length": {"bar": "missed, with an error in a change of 2.7% among films, against a bar of 2% and 22% for predicting no change", "least_change_taken_as_resolved": "4%"}, "mean coordination number": {"bar": "missed, with an error in a change of 13% (15% among films), against a bar of 10% and 69% for predicting no change", "least_change_taken_as_resolved": "17%"}}}, "atoms_in_the_cell": {"Hf": 25, "O": 67, "Si": 4, "Y": 6}, "density_g_per_cm3": 7.961, "youngs_modulus_gpa": 100.894, "mean_coordination": 5.971, "mean_bond_length_angstrom": 2.105, "formation_energy_ev_per_atom": -3.662, "static_dielectric_constant": 16.848, "refractive_index": 2.007, "tauc_gap_ev": 5.636, "bulk_modulus_gpa": 67.138, "shear_modulus_gpa": 40.372, "electronic_dielectric_constant": 3.919, "hse06_gap_between_levels_at_gamma_ev": 5.639, "failures": [], "structure_from_the_learned_potential": {"cubic_cell_side_angstrom": 10.928, "positions_angstrom": {"Hf": [[3.665, 5.725, 9.071], [6.453, 5.671, 10.796], [9.405, 6.865, 1.481], [8.847, 9.956, 10.596], [9.124, 4.631, 8.331], [4.03, 4.497, 6.013], [9.859, 1.872, 6.793], [3.916, 9.279, 6.539], [3.744, 0.272, 3.325], [0.766, 0.195, 10.833], [2.687, 1.48, 6.108], [0.191, 9.168, 6.596], [6.039, 8.731, 9.296], [6.602, 4.298, 3.334], [9.187, 6.554, 5.21], [0.601, 7.948, 9.928], [6.456, 6.532, 7.007], [0.071, 0.568, 3.395], [1.37, 6.276, 6.971], [3.5, 8.131, 0.699], [9.914, 3.842, 3.672], [6.034, 9.891, 1.508], [1.108, 3.286, 8.93], [7.96, 9.91, 6.823], [1.024, 5.102, 0.76]], "O": [[2.179, 8.384, 6.395], [2.592, 4.521, 7.684], [2.469, 4.465, 2.215], [2.074, 9.496, 10.542], [8.41, 3.017, 2.448], [4.735, 7.114, 10.246], [5.918, 4.172, 1.417], [5.732, 0.514, 2.776], [9.889, 1.978, 4.73], [5.073, 4.487, 9.867], [4.831, 9.622, 10.828], [0.709, 2.732, 3.026], [8.012, 9.579, 8.825], [8.297, 5.194, 3.948], [4.407, 6.375, 7.271], [0.264, 7.321, 5.36], [10.472, 6.302, 10.707], [6.485, 2.781, 4.569], [7.232, 8.764, 0.201], [6.591, 8.552, 2.842], [6.242, 8.675, 7.16], [0.276, 9.663, 4.453], [9.199, 8.579, 6.069], [1.644, 7.783, 3.037], [10.008, 8.621, 0.656], [2.66, 10.832, 7.346], [7.897, 0.946, 6.345], [2.446, 4.376, 10.28], [0.083, 3.552, 10.83], [8.49, 6.069, 7.055], [1.011, 2.232, 7.038], [4.782, 8.303, 4.835], [4.822, 1.553, 10.561], [10.922, 7.733, 7.947], [6.811, 6.801, 9.0], [4.977, 5.134, 4.248], [9.21, 0.081, 2.825], [4.216, 0.053, 5.278], [4.235, 2.549, 6.815], [2.094, 6.94, 8.799], [10.445, 4.926, 5.257], [10.698, 9.836, 9.547], [7.148, 0.406, 0.231], [7.209, 2.26, 9.332], [5.819, 0.128, 8.715], [9.821, 7.631, 3.35], [9.791, 0.798, 0.112], [8.501, 3.402, 6.913], [2.545, 5.776, 5.413], [6.989, 9.909, 4.972], [7.606, 6.223, 1.398], [4.157, 9.014, 8.468], [1.877, 1.5, 9.815], [1.965, 0.731, 4.379], [7.105, 7.201, 5.101], [10.071, 10.813, 7.04], [2.833, 3.216, 4.707], [1.893, 6.945, 0.405], [0.141, 4.997, 8.114], [6.012, 4.589, 6.739], [8.099, 4.654, 10.069], [1.179, 0.161, 1.819], [10.037, 2.685, 8.729], [3.943, 9.576, 2.218], [10.498, 5.219, 2.198], [4.381, 6.838, 1.816], [3.319, 2.077, 2.398]], "Si": [[6.273, 1.12, 9.941], [6.373, 8.509, 4.423], [2.296, 3.13, 3.169], [0.372, 8.125, 3.893]], "Y": [[3.574, 10.909, 9.378], [3.513, 6.799, 3.723], [7.634, 1.002, 3.956], [4.092, 3.353, 0.607], [8.841, 2.753, 0.175], [6.473, 2.495, 7.014]]}}, "structure_relaxed_by_dft": {"cubic_cell_side_angstrom": 10.883, "positions_angstrom": {"Hf": [[3.629, 5.719, 8.989], [6.345, 5.711, 10.843], [9.322, 6.822, 1.496], [8.814, 9.896, 10.558], [9.064, 4.625, 8.362], [4.025, 4.466, 5.962], [9.804, 1.887, 6.792], [3.899, 9.173, 6.48], [3.716, 0.248, 3.295], [0.76, 0.185, 10.783], [2.654, 1.45, 6.088], [0.241, 9.163, 6.584], [6.017, 8.691, 9.24], [6.64, 4.325, 3.274], [9.173, 6.567, 5.246], [0.579, 7.882, 9.869], [6.433, 6.503, 6.988], [0.06, 0.59, 3.377], [1.32, 6.204, 6.867], [3.481, 8.111, 0.653], [9.912, 3.863, 3.738], [6.008, 9.822, 1.499], [1.094, 3.283, 8.895], [7.94, 9.891, 6.795], [1.007, 5.081, 0.769]], "O": [[2.169, 8.285, 6.36], [2.578, 4.505, 7.611], [2.485, 4.484, 2.228], [2.066, 9.449, 10.477], [8.394, 3.041, 2.493], [4.684, 7.128, 10.133], [5.879, 4.1, 1.399], [5.693, 0.495, 2.757], [9.876, 1.985, 4.727], [5.038, 4.519, 9.853], [4.816, 9.6, 10.76], [0.712, 2.745, 2.997], [7.97, 9.543, 8.792], [8.317, 5.155, 4.051], [4.375, 6.396, 7.195], [0.28, 7.324, 5.307], [10.409, 6.253, 10.677], [6.457, 2.816, 4.543], [7.209, 8.636, 0.206], [6.628, 8.502, 2.823], [6.215, 8.631, 7.12], [0.284, 9.654, 4.424], [9.186, 8.575, 6.036], [1.66, 7.771, 2.992], [9.976, 8.567, 0.66], [2.53, 10.711, 7.272], [7.867, 0.969, 6.315], [2.414, 4.37, 10.219], [0.079, 3.515, 10.83], [8.466, 6.057, 7.067], [0.998, 2.235, 7.015], [4.772, 8.233, 4.771], [4.795, 1.532, 10.501], [10.857, 7.696, 7.886], [6.765, 6.763, 8.973], [5.008, 5.135, 4.225], [9.152, 0.11, 2.787], [4.173, 0.016, 5.252], [4.199, 2.504, 6.809], [2.05, 6.897, 8.736], [10.508, 4.949, 5.33], [10.646, 9.777, 9.499], [7.098, 0.346, 0.216], [7.201, 2.272, 9.334], [5.808, 0.167, 8.621], [9.776, 7.619, 3.324], [9.742, 0.789, 0.098], [8.454, 3.416, 6.904], [2.552, 5.743, 5.333], [6.957, 9.877, 4.96], [7.539, 6.067, 1.569], [4.136, 8.995, 8.412], [1.869, 1.499, 9.769], [1.944, 0.748, 4.346], [7.106, 7.173, 5.09], [10.024, 10.785, 7.03], [2.85, 3.182, 4.681], [1.893, 6.905, 0.387], [0.129, 4.983, 8.14], [5.957, 4.563, 6.771], [8.04, 4.695, 10.109], [1.191, 0.152, 1.813], [9.973, 2.688, 8.728], [3.942, 9.49, 2.208], [10.462, 5.229, 2.233], [4.477, 6.777, 1.696], [3.303, 2.059, 2.363]], "Si": [[6.253, 1.112, 9.892], [6.368, 8.467, 4.398], [2.304, 3.119, 3.147], [0.379, 8.119, 3.846]], "Y": [[3.548, 10.873, 9.292], [3.527, 6.698, 3.614], [7.581, 1.037, 3.949], [4.055, 3.323, 0.57], [8.798, 2.766, 0.221], [6.435, 2.478, 7.026]]}}, "run_times": ["melt and quench on the learned potential PET-MAD-S 1.6 (with VASP's single points, to correct its pressure), 6 runs (96 to 102 atoms): 4,410 to 7,072 s each on 4 vCPUs (AMD EPYC).", "r²SCAN+rVV10 relaxation in VASP, 6 runs (96 to 102 atoms): 265 to 920 s each on 16 vCPUs (AMD EPYC, Intel Xeon).", "r²SCAN response to a field in VASP, 4 runs (96 to 102 atoms): 950 to 1,262 s each on 16 vCPUs (AMD EPYC, Intel Xeon).", "r²SCAN+rVV10 force constants in VASP, 4 runs (96 to 102 atoms): 527 to 805 s each on 16 vCPUs (AMD EPYC, Intel Xeon).", "r²SCAN+rVV10 elastic constants in VASP, 6 runs (96 to 102 atoms): 937 to 3,769 s each on 16 vCPUs (AMD EPYC, Intel Xeon).", "HSE06 levels in VASP, 4 runs (96 to 102 atoms): 276 to 357 s each on 16 vCPUs (AMD EPYC).", "r²SCAN optical spectrum in VASP, 4 runs (96 to 102 atoms): 806 to 1,593 s each on 16 vCPUs (AMD EPYC)."]}